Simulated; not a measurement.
{"formula": "SrVF5", "space_group": "C2/c", "property": "magnetic ground state among collinear orders", "method": {"name": "r²SCAN+U (U = 1 eV on V)", "program": "dft", "known_error": "On oxides and halides with a U in our tests, it told rightly whether a magnet has a net moment or is an antiferromagnet in 158 of 184, missed measured ordered moments by 0.3 μB on average, and gave an order to 10 of 11 that really have none. Its competing phases and elements may have used any of our builds. Put on one zero, their energies agreed within 0.13 meV per atom in nine of ten, but about one magnetic run in fifty ended in another state."}, "notes": ["The moments are spins alone, and a site's is that within a sphere whose radius is about 0.4 of its atom's shortest bond.", "In our tests on five chlorides and bromides, the gap in r²SCAN with a U was up to 1.5 eV too narrow. We have tested no fluoride, whose gap may be several eV too narrow."], "caution": "Some of these results are doubtful; see the notes after them.", "structure": {"cell": {"a": 9.391, "b": 6.699, "c": 7.906, "beta": 115.07}, "sites": [["Sr", "4e", 0, 0.4508, 0.25], ["V", "4a", 0, 0, 0], ["F", "4e", 0, 0.0709, 0.25], ["F", "8f", 0.0108, 0.2859, 0.9711], ["F", "8f", 0.2212, 0.0173, 0.6133]], "relaxed_in": "r²SCAN+U (U = 1 eV on V)", "starting_structure": "a calculated one from the Alexandria database"}, "values": {"magnetic_order": "antiferromagnetic", "kind_of_order_is_decided_in_this_method": true, "net_moment_μB_per_formula_unit": 0.0, "site_moments_μB": {"V": [1.51, -1.51]}, "list_of_orders": [{"order": "the ground state's order (spins opposed in all of the V–V pairs at 3.95 Å, half at 5.76 Å and none at 6.70 Å)", "energy_meV_per_magnetic_atom": -4.1}, {"order": "spins opposed in all of the V–V pairs at 3.95 Å, half at 5.76 Å and all at 6.70 Å", "energy_meV_per_magnetic_atom": -4.1}, {"order": "spins opposed in half of the V–V pairs at 3.95 Å, 1/4 at 5.76 Å and none at 6.70 Å", "energy_meV_per_magnetic_atom": -2.0}, {"order": "spins opposed in half of the V–V pairs at 3.95 Å, 3/4 at 5.76 Å and none at 6.70 Å", "energy_meV_per_magnetic_atom": -2.0}, {"order": "parallel spins", "energy_meV_per_magnetic_atom": 0}]}, "ground_state": {"method": "r²SCAN+U", "program": "dft", "energy_above_hull_meV_per_atom": 21}, "notes_on_the_results": {"notes": ["By their coarse meshes of k-points, the list's energies can be several meV off.", "The crystal lies 21 meV per atom above another structure of this formula, a measured one (COD 1534687) in space group P2_1/c.", "Spins are opposed in all of the V–V pairs at 3.95 Å. The spins form alternating (001) layers, 3.6 Å apart. The pairs that F bridges at over 140° are V–F–V at 3.95 Å (153°), all opposed.", "This is the lowest state found from ten collinear starts. The list's distances and energies, per V, are from rougher runs with fewer k-points, on the structure relaxed from parallel spins. With the full k-points, and relaxed only where that promised a gain, this state lies 4.1 meV per V below parallel spins. Relaxing this order promised next to no gain, so its structure is the one to which the parallel start relaxed. The list leaves out further states, from −2.0 up.", "The electrons with a U may settle in several states, and this is the lowest that a search found in this cell."]}}